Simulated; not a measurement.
{"formula": "GeO2", "space_group": "Pbcn", "property": "point defect", "of": {"defect": "interstitial H"}, "method": {"name": "r²SCAN supercell at one k-point, searched from several starting structures in PBEsol, corrected for its size, and set against HSE06's band edges", "program": "VASP 6.6.1, with our DFT code for the band edges and the permittivity, and pydefect 0.10.1 for the correction", "known_error": "Hydrogen's levels were 0.07 eV from measured ones on average in eight semiconductors, though in wide gaps it came out deep where a shallow state is also seen; formation energies were 0.5 eV off for Schottky and Frenkel pairs, nearly all in halides, and a like calculation of neutral oxygen vacancies was 0.8 eV off."}, "notes": ["Charges from +1 to −1 were calculated, in a supercell of 96 atoms whose images lie 10.1 Å apart. There, at one mean-value k-point, away from Γ, VASP relaxed ten defect structures with PBEsol, and then, with r²SCAN, the best at each charge that the defect held. A relaxation stops, often at its first step in the second functional, once it is predicted to gain under 4 meV more in the first or 8 meV in the second, and that gain is counted. One that runs out of steps may have up to 50 meV left. The size correction (after Kumagai and Oba) uses a static permittivity of 12.0 to 13.7 by axis.", "The remaining notes are on the crystal's structure and ground state.", "The gap in r²SCAN is typically 20 to 30% too narrow, by our tests."], "caution": "Some of these results are doubtful; see the notes after them.", "structure": {"cell": {"a": 4.31, "b": 5.326, "c": 4.771}, "sites": [["Ge", "4c", 0, 0.1578, 0.25], ["O", "8d", 0.2319, 0.1133, 0.5794]], "relaxed_in": "r²SCAN", "starting_structure": "a calculated one from the Materials Project"}, "values": {"host_band_gap_eV": 3.98, "stable_charges": [1, 0], "transition_levels": [{"charges": "+1/0", "above_valence_band_eV": 3.96, "below_conduction_band_eV": 0.02, "kind": "shallow donor"}], "formation_energy_with_fermi_level_at_valence_band_top_eV": {"+1": -2.09, "0": 1.87}, "formation_energy_with_fermi_level_in_mid_gap_eV": -0.1, "growth_for_these_energies": {"favours_the_defect": "most", "chemical_potentials_from_elements_at_0_K_eV": {"H": -0.71}, "in_equilibrium_with": ["H₂ gas at 1000 K and 1 bar"]}}, "ground_state": {"method": "r²SCAN", "program": "our DFT code", "energy_above_hull_meV_per_atom": 36, "magnetic_order": "none"}, "notes_on_the_results": {"notes": ["Aligned by the mean electrostatic potential, HSE06's valence-band top lies 0.88 eV below r²SCAN's, and its conduction-band bottom 0.31 eV above r²SCAN's, whose gap is 2.79 eV with the supercell's settings. Unless it is said below, a deep level stays put while those edges move, so its depth changes by that edge's shift.", "The level (+1/0) is shallow: no deeper state of its electron was found by a search that began in PBEsol, and a hydrogen-like model with a calculated band mass of 0.25 free-electron masses binds it by roughly 0.02 eV.", "At a charge of +1, it has 2 O at 1.18 to 1.27 Å.", "H₂ is taken as no richer than at 1000 K and 1 bar, and all else is at 0 K. Steam and hydrogen's other gaseous compounds are counted only as solids at 0 K, so in a crystal that hydrogen reduces easily the true formation energy is higher. With the Fermi level less than 2.09 eV above the valence-band top its energy is below zero, so it would form until it had pushed the Fermi level back.", "Only the nearest neighbours are listed, so longer bonds may be left out. HSE06 often makes so wide a gap too narrow, by a few tenths of an eV or, in the widest, by over 2 eV, so levels may lie further from one edge or both than is given, and one just inside the true gap may be missed. The edges' error also passes into the formation energies of charged states, and of those with a shallow or localised carrier.", "The remaining notes are on the crystal's structure and ground state.", "The crystal lies 36 meV per atom above another structure of this formula, one from the Materials Project in space group P4_2/mnm."]}, "run_times": {"this_property": ["Our DFT code, r²SCAN single point (12 atoms, 96 k-points): 5 s on 4 vCPUs (AMD EPYC).", "Our DFT code, HSE06 single point (12 atoms, 108 k-points): 21 s on 16 vCPUs (AMD EPYC).", "Our DFT code, r²SCAN single point with band energies (12 atoms, 216 k-points, bands at 4 k-points): 8 s on 4 vCPUs (AMD EPYC).", "Our DFT code, r²SCAN DFPT Γ-point phonons, permittivity and Born charges with their ground state (12 atoms, 150 k-points, further k-points of its own for the field's response): 25 s on 16 vCPUs (AMD EPYC).", "pydefect, finite-size charge corrections, 13 runs: 2 to 3 s each on 4 vCPUs (AMD EPYC), summing to 37 s.", "Its runs, timed or not, include those on the perfect crystal, and any on an element, but not those behind its hull of competing phases."]}}